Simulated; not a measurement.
{"material": "Fdd2 Y₃Ge₅(001) on Pm-3m HoMg(110)", "family": "joints between two conductors", "design": {"substrate": "HoMg", "film": "Y3Ge5", "fit": 1}, "method": "One abrupt interface between two stoichiometric slabs in vacuum, at 0 K, with the film strained to the substrate. Indices are on the axes of each space group's standard setting. Each crystal was relaxed beforehand in r²SCAN+rVV10 in VASP. The learned potential PET-MAD ranked its faces and endings, and with D3 chose the arrangement, and but for magnetic metals and some other magnets set the film's thinning and inner displacements and each slab's far face, which DFT holds as they are. r²SCAN+rVV10 in our DFT code (PAW, 480 eV, dipole correction) relaxed up to 6 Å on each side of the interface, and the same atoms of each slab alone, for up to three pairs of endings. The values are those of the pair with the highest work of separation less the cost of its two cuts, which is the potential's less what the bare slabs gain in DFT.", "check_against_measurements": {"summary": "The works were compared with published values for 30 pairs. The 6 pairs of solid elements, whose values rest on estimated surface energies, were 0.27 J/m² off (root mean square), but the 24 of a metal on a carbide, nitride or boride, mostly measured as liquid drops and then raised by 28% (the median by which the solid metals' calculated surface energies exceed their liquids' measured surface tensions), were 1.3 J/m² too high on average, and their differences hardly beat predicting none (1.15 against 1.26 J/m²). The work functions of 41 faces, nearly all of elements, were 0.31 eV off, and 0.11 eV too low on average. Works between other compounds, and the distance, are unchecked. About a fifth of the library was added after this comparison: most of its magnets, ordered alloys and semimetals, every crystal of over 24 atoms, and those with Pr, Nd or a noble gas.", "properties": {"work of separation": {"bar": "missed, with an error in a change of 1.18 J/m², against a bar of 0.45 and 1.44 for predicting no change", "least_change_taken_as_resolved": "1.45 J/m²"}, "contact potential": {"bar": "missed, with an error in a change of 0.41 eV, against a bar of 0.30 and 0.82 for predicting no change", "least_change_taken_as_resolved": "0.45 eV"}}}, "known_limit": "Where our DFT code holds a lanthanide's 4f shell in the core, it uses pslibrary's PAW files with an added f projector. That projector was set by agreement with VASP, so a repeat in VASP isn't wholly independent.", "warnings": ["The 4f electrons of Ho are held in the core, as for a trivalent atom, by pslibrary's PAW files with an added f projector that was set by agreement with VASP.", "Nothing tests how far the two crystals would react in time, or whether this interface could be grown. Other faces, endings or oxygen contents can give very different values."], "caution": "Some of these results are doubtful; see the notes after them.", "substrate": {"formula": "HoMg", "space_group": "Pm-3m", "lattice_lengths_A": [3.764, 3.764, 3.764], "face": "(110)", "cells_in_the_ending": 1, "outer_planes_before_relaxing": "HoMg, HoMg at 2.7 Å", "on_the_relaxed_bare_face": "each element's outermost atom lies at a depth of 0.0 Å for Mg and 0.3 Å for Ho", "bare_work_function_eV": 3.78}, "film": {"formula": "Y3Ge5", "space_group": "Fdd2", "lattice_lengths_A": [5.744, 17.311, 13.691], "face": "(001)", "cells_in_the_ending": 1, "outer_planes_before_relaxing": "Ge₂, Ge at 0.5 Å, Y₃ at 1.4 Å, Ge₂ at 2.5 Å", "on_the_relaxed_bare_face": "each element's outermost atom lies at a depth of 0.0 Å for Ge and 1.2 Å for Y", "note": "The lattice lengths are the unstrained crystal's, and the bare levels the strained film's.", "bare_work_function_eV": 4.41}, "fit": "2 cells of Y₃Ge₅(001) on 5 of HoMg(110), with [1-10] along [1-1-2], in 100.2 Å² and 114 atoms; the film is strained by +3.2% and −2.4% in the plane and −0.1% along its normal", "values": {"work_of_separation_J_per_m2": 2.3, "shortest_distance_across_A": 2.61, "contact_potential_eV": 0.62}, "standard_errors": {}, "definitions": {"work_of_separation_J_per_m2": "The energy to part the interface into two relaxed slabs, with the film still strained.", "shortest_distance_across_A": "The shortest distance between an atom of the substrate and one of the film.", "contact_potential_eV": "The film's work function less the substrate's, on the bare faces that join."}, "search": ["the learned potential PET-MAD, with D3's dispersion, relaxed 32 placings, and has a work of separation of 2.29 J/m² for this one", "HoMg ends, before relaxing and in one cell of its face, in HoMg, HoMg at 2.7 Å", "Y₃Ge₅ ends, before relaxing and in one cell of its face, in Ge₂, Ge at 0.5 Å, Y₃ at 1.4 Å, Ge₂ at 2.5 Å", "the potential has no spin, and was given Y in place of Ho"], "other_endings": [], "bonding": "shortest distance across 2.61 Å (Ge–Mg, the film's atom first); contacts within 1.17 times their covalent radii and 0.7 Å of both atoms' shortest: Ge–Mg 6.0 per nm² at 2.61–2.81 Å, Ge–Ho 12.0 per nm² at 2.73–3.24 Å, Y–Ho 1.0 per nm² at 3.24 Å, Y–Mg 1.0 per nm² at 3.33 Å", "structure": {"cell_A": [[-7.527, 5.323, 0.0], [-3.764, -10.645, 0.0], [0.0, 0.0, 40.32]], "symbols": "Ho Mg Ho Mg Ho Mg Ho Mg Ho Mg Ho Mg Ho Mg Ho Mg Ho Mg Ho Mg Ho Mg Ho Mg Ho Mg Ho Mg Ho Mg Ho Mg Ho Mg Ho Mg Ho Mg Ho Mg Ho Mg Ho Mg Ho Mg Ho Mg Ho Mg Ge Ge Y Y Y Ge Ge Ge Ge Ge Y Y Y Ge Ge Ge Ge Ge Y Y Y Ge Ge Ge Ge Ge Y Y Y Ge Ge Ge Ge Ge Y Y Y Ge Ge Ge Ge Ge Y Y Y Ge Ge Ge Ge Ge Y Y Y Ge Ge Ge Ge Ge Y Y Y Ge Ge Ge", "substrate_atoms": 50, "positions_from_the_learned_potential_A": [[-7.53, -5.33, 7.58], [-5.65, -2.67, 7.42], [-7.53, -2.66, 10.11], [-5.65, -5.32, 10.19], [-7.53, -5.32, 12.83], [-5.65, -2.66, 12.83], [-7.47, -2.66, 15.47], [-5.6, -5.36, 15.43], [-7.16, -5.34, 18.23], [-5.69, -2.55, 18.34], [-7.53, -0.01, 7.58], [-5.65, 2.65, 7.42], [-7.53, 2.66, 10.11], [-5.65, -0.0, 10.19], [-7.53, 0.0, 12.83], [-5.65, 2.66, 12.83], [-7.55, 2.73, 15.55], [-5.73, 0.04, 15.43], [-7.58, 0.39, 18.26], [-5.49, 2.96, 18.24], [-3.76, -5.33, 7.58], [-1.88, -2.67, 7.42], [-3.77, -2.66, 10.11], [-1.88, -5.32, 10.19], [-3.76, -5.32, 12.83], [-1.88, -2.66, 12.83], [-3.83, -2.66, 15.48], [-9.37, 0.01, 15.5], [-3.68, -5.67, 18.11], [-2.37, -2.63, 18.21], [-3.76, -0.01, 7.58], [-5.65, -7.99, 7.42], [-3.77, 2.66, 10.11], [-1.88, -0.0, 10.19], [-3.76, 0.0, 12.83], [-5.65, -7.98, 12.83], [-3.78, 2.66, 15.48], [-1.9, 0.01, 15.69], [-4.12, 0.12, 18.14], [-5.73, -8.15, 18.19], [-7.53, 5.31, 7.58], [-9.41, -2.67, 7.42], [-3.77, -7.99, 10.11], [-9.41, -5.32, 10.19], [0.0, 0.0, 12.83], [-9.41, -2.66, 12.83], [-3.73, -8.04, 15.5], [-9.36, -5.31, 15.7], [-11.26, -5.3, 18.49], [-9.0, -2.68, 18.13], [-7.38, -7.93, 32.89], [-9.55, -4.24, 32.9], [-6.7, -5.22, 31.84], [-6.47, 3.69, 31.85], [-4.7, -8.75, 31.68], [-3.76, -6.08, 30.93], [-3.95, 2.68, 30.47], [-9.21, -4.21, 30.47], [-11.25, -5.28, 29.42], [-5.68, -6.89, 29.41], [-2.8, -7.82, 28.32], [-2.83, 0.97, 28.32], [-8.47, -6.08, 28.24], [-7.52, -3.42, 27.44], [-3.97, -10.09, 26.93], [-5.43, -7.4, 26.93], [-6.51, -5.23, 25.97], [-6.66, 3.71, 25.97], [-7.54, -7.94, 24.96], [-9.4, -4.21, 24.93], [-3.76, -6.05, 24.84], [-4.7, -8.7, 24.05], [-7.21, -5.43, 23.46], [-6.0, 3.87, 23.53], [-2.8, -7.82, 22.55], [-2.88, 1.02, 22.67], [-3.78, -10.49, 21.78], [-5.71, -6.98, 21.47], [-7.57, -3.34, 21.35], [-8.71, -5.99, 20.46], [-3.25, -7.91, 20.04], [-2.52, 0.83, 20.26], [-5.5, -2.61, 32.89], [-7.66, 1.08, 32.9], [-4.81, 0.11, 31.84], [-8.35, -1.63, 31.85], [-2.82, -3.42, 31.68], [-1.88, -0.76, 30.93], [-5.83, -2.64, 30.47], [-7.33, 1.12, 30.47], [-9.37, 0.04, 29.42], [-3.8, -1.56, 29.41], [-0.92, -2.5, 28.32], [-4.71, -4.35, 28.32], [-6.59, -0.76, 28.24], [-5.64, 1.9, 27.44], [-2.09, -4.77, 26.93], [-3.54, -2.07, 26.93], [-4.63, 0.1, 25.97], [-8.54, -1.62, 25.97], [-5.68, -2.61, 24.94], [-7.48, 1.08, 24.91], [-1.87, -0.78, 24.86], [-2.82, -3.43, 23.9], [-5.29, -0.2, 23.4], [-8.01, -1.41, 23.49], [-8.37, 2.74, 22.58], [-4.88, -4.3, 22.64], [-1.96, -5.16, 21.41], [-3.64, -1.73, 21.45], [-5.52, 1.89, 21.39], [-6.26, -0.79, 20.4], [-8.07, 2.77, 20.06], [-4.87, -4.34, 20.2]], "relaxed_positions_A": [[-7.53, -5.33, 7.58], [-5.65, -2.67, 7.42], [-7.53, -2.66, 10.11], [-5.65, -5.32, 10.19], [-7.53, -5.32, 12.83], [-5.65, -2.66, 12.83], [-7.49, -2.67, 15.42], [-5.59, -5.35, 15.42], [-7.2, -5.36, 18.16], [-5.69, -2.55, 18.23], [-7.53, -0.01, 7.58], [-5.65, 2.65, 7.42], [-7.53, 2.66, 10.11], [-5.65, 0.0, 10.19], [-7.53, 0.0, 12.83], [-5.65, 2.66, 12.83], [-7.53, 2.74, 15.5], [-5.75, 0.03, 15.4], [-7.57, 0.41, 18.22], [-5.54, 2.97, 18.17], [-3.76, -5.33, 7.58], [-1.88, -2.67, 7.42], [-3.77, -2.66, 10.11], [-1.88, -5.32, 10.19], [-3.76, -5.32, 12.83], [-1.88, -2.66, 12.83], [-3.81, -2.64, 15.43], [-9.37, 0.02, 15.47], [-3.67, -5.58, 18.1], [-2.3, -2.51, 18.12], [-3.76, -0.01, 7.58], [-5.65, -7.99, 7.42], [-3.77, 2.66, 10.11], [-1.88, 0.0, 10.19], [-3.76, 0.0, 12.83], [-5.65, -7.98, 12.83], [-3.78, 2.67, 15.43], [-1.89, 0.02, 15.66], [-4.15, 0.16, 18.07], [-5.73, -8.13, 18.14], [-7.53, 5.31, 7.58], [-9.41, -2.67, 7.42], [-3.77, -7.99, 10.11], [-9.41, -5.32, 10.19], [0.0, 0.0, 12.83], [-9.41, -2.66, 12.83], [-3.72, -8.01, 15.47], [-9.38, -5.3, 15.63], [-11.18, -5.2, 18.46], [-8.95, -2.63, 18.11], [-7.38, -7.96, 32.85], [-9.55, -4.28, 32.86], [-6.7, -5.25, 31.8], [-6.47, 3.65, 31.81], [-4.7, -8.78, 31.64], [-3.76, -6.12, 30.89], [-3.95, 2.65, 30.43], [-9.22, -4.24, 30.43], [-11.25, -5.32, 29.38], [-5.68, -6.92, 29.37], [-2.8, -7.85, 28.28], [-2.83, 0.94, 28.28], [-8.47, -6.12, 28.2], [-7.52, -3.45, 27.4], [-3.97, -10.13, 26.89], [-5.43, -7.43, 26.89], [-6.51, -5.26, 25.93], [-6.66, 3.67, 25.93], [-7.56, -7.97, 24.92], [-9.39, -4.26, 24.89], [-3.77, -6.1, 24.78], [-4.71, -8.74, 24.0], [-7.12, -5.45, 23.44], [-6.08, 3.82, 23.5], [-2.82, -7.88, 22.53], [-2.9, 1.0, 22.59], [-3.78, -10.52, 21.7], [-5.72, -7.02, 21.41], [-7.62, -3.37, 21.3], [-8.78, -5.96, 20.34], [-3.24, -7.84, 20.0], [-2.5, 0.74, 20.16], [-5.5, -2.64, 32.85], [-7.66, 1.05, 32.86], [-4.81, 0.07, 31.8], [-8.35, -1.67, 31.81], [-2.82, -3.46, 31.64], [-1.88, -0.79, 30.89], [-5.83, -2.67, 30.43], [-7.33, 1.08, 30.43], [-9.37, 0.0, 29.38], [-3.8, -1.6, 29.37], [-0.92, -2.53, 28.28], [-4.71, -4.38, 28.28], [-6.59, -0.79, 28.2], [-5.64, 1.87, 27.4], [-2.09, -4.81, 26.89], [-3.54, -2.11, 26.89], [-4.63, 0.06, 25.93], [-8.54, -1.65, 25.93], [-5.7, -2.63, 24.89], [-7.45, 1.05, 24.87], [-1.88, -0.81, 24.8], [-2.82, -3.46, 23.93], [-5.23, -0.22, 23.33], [-8.06, -1.43, 23.45], [-8.4, 2.71, 22.54], [-4.87, -4.34, 22.6], [-1.96, -5.21, 21.35], [-3.65, -1.79, 21.37], [-5.52, 1.89, 21.32], [-6.26, -0.83, 20.32], [-8.04, 2.73, 20.01], [-4.99, -4.39, 20.16]], "largest_force_eV_per_A": 0.033}, "notes_on_the_results": {"warnings": ["Alone, the slab of Y₃Ge₅ has rearranged, moving an atom of Ge by 1.3 Å. Its bare levels are that slab's, and the work is measured against it."]}, "run_times": ["structure search with the learned potential PET-MAD and D3 (114 atoms): 133 s on 16 vCPUs (Intel Xeon).", "r²SCAN+rVV10 relaxation of a slab in our DFT code, 3 runs (50 to 114 atoms): 61 to 374 s each on 16 vCPUs (AMD EPYC, Intel Xeon).", "r²SCAN+rVV10 single point of a slab in our DFT code, 3 runs (50 to 114 atoms): 68 to 352 s each on 16 vCPUs (Intel Xeon)."]}